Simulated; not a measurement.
{"formula": "MgHgTe2", "space_group": "P-4m2", "property": "Seebeck coefficient against doping and temperature", "of": {"carriers": "holes"}, "method": {"name": "Boltzmann equation at a constant relaxation time, on HSE06's bands with spin–orbit coupling, as our own script fitted them to its levels and r²SCAN's", "program": "The DFT code and BoltzTraP2 26.3.1", "known_error": "In our tests on 16 doped crystals with gaps under 1 eV in r²SCAN, it missed 66 measured coefficients by 20 μV/K in the median, and nine in ten by under 70."}, "notes": ["BoltzTraP2 interpolated the bands from 132 k-points that symmetry leaves distinct, and misses further points near the edges by about 1 meV.", "Each mass is that of one parabolic band with as many holes and the same conductivity or Seebeck coefficient.", "The values without an axis are for grains of all orientations side by side.", "While one sign of carrier conducts, the coefficient depends on how the relaxation time changes with energy, and not on its length. The second set of values has scattering in proportion to the density of states, which in doped crystals missed measurements by more, nearly always falling short, and sometimes had the wrong sign.", "Doping only moves the Fermi level in the static crystal's bands, which is crude at 10²¹ per cm³. Phonon drag and polarons are left out, and whether the crystal can be so doped or so heated isn't calculated.", "The remaining notes are on the crystal's structure and ground state.", "Without spin–orbit coupling, a narrow gap in r²SCAN+rVV10 of a compound of Sb, Te, Hg or Tl can be too wide as well as too narrow.", "With spin–orbit coupling a gap in r²SCAN+rVV10 is usually too narrow, so it needn't be nearer the real one than the gap without."], "caution": "Some of these results are doubtful; see the notes after them.", "structure": {"cell": {"a": 4.606, "c": 6.416}, "sites": [["Mg", "1a", 0, 0, 0], ["Hg", "1c", 0.5, 0.5, 0.5], ["Te", "2g", 0, 0.5, 0.2432]], "relaxed_in": "r²SCAN+rVV10", "starting_structure": "a calculated one from the Open Quantum Materials Database"}, "values": {"net_doping_per_cm3": [1e+18, 1e+19, 1e+20, 1e+21], "seebeck_coefficient_microvolt_per_K": {"300 K": [467, 280, 121, 35], "600 K": [579, 383, 198, 71], "900 K": [639, 444, 252, 103]}, "seebeck_coefficient_with_scattering_by_density_of_states_microvolt_per_K": {"300 K": [353, 180, 76, 12], "600 K": [492, 300, 135, 27], "900 K": [516, 364, 182, 44]}, "seebeck_coefficient_by_axis_microvolt_per_K": {"a": {"300 K": [462, 276, 122, 35], "600 K": [578, 382, 198, 71], "900 K": [639, 444, 253, 106]}, "c": {"300 K": [479, 287, 121, 35], "600 K": [581, 384, 197, 70], "900 K": [638, 442, 250, 97]}}, "conductivity_over_relaxation_time_1e18_per_ohm_m_s": {"300 K": [0.045, 0.44, 4.3, 35], "600 K": [0.042, 0.42, 4.1, 35], "900 K": [0.04, 0.4, 3.9, 34]}, "conductivity_over_relaxation_time_by_axis_1e18_per_ohm_m_s": {"a": {"300 K": [0.048, 0.46, 4.4, 37], "600 K": [0.044, 0.44, 4.3, 36], "900 K": [0.041, 0.41, 4.1, 36]}, "c": {"300 K": [0.039, 0.39, 4.0, 32], "600 K": [0.038, 0.38, 3.8, 32], "900 K": [0.036, 0.36, 3.6, 30]}}, "undoped_seebeck_coefficient_microvolt_per_K": {"600 K": -665, "900 K": -432}, "undoped_seebeck_coefficient_with_scattering_by_density_of_states_microvolt_per_K": {"600 K": -953, "900 K": -634}, "undoped_seebeck_coefficient_by_axis_microvolt_per_K": {"a": {"600 K": -674, "900 K": -438}, "c": {"600 K": -645, "900 K": -416}}, "undoped_conductivity_over_relaxation_time_1e18_per_ohm_m_s": {"600 K": 5.2e-05, "900 K": 0.0039}, "undoped_conductivity_over_relaxation_time_by_axis_1e18_per_ohm_m_s": {"a": {"600 K": 5.6e-05, "900 K": 0.0042}, "c": {"600 K": 4.5e-05, "900 K": 0.0034}}, "undoped_carriers_of_each_sign_per_cm3": {"600 K": 200000000000000.0, "900 K": 1.7e+16}, "fermi_level_below_the_valence_band_top_eV": {"300 K": [-0.06, 0.0, 0.09, 0.34], "600 K": [-0.2, -0.08, 0.06, 0.33], "900 K": [-0.36, -0.18, 0.01, 0.31]}, "conductivity_mass_in_electron_masses": {"300 K": [0.63, 0.64, 0.66, 0.79], "600 K": [0.67, 0.67, 0.69, 0.81], "900 K": [0.71, 0.71, 0.72, 0.83]}, "seebeck_mass_in_electron_masses": {"300 K": [0.82, 0.86, 0.99, 1.2], "600 K": [0.97, 0.98, 1.0, 1.2], "900 K": [1.0, 1.1, 1.1, 1.2]}, "highest_power_factor_over_relaxation_time_1e10_W_per_m_K2_s": {"300 K": 6.3, "600 K": 18, "900 K": 36}, "doping_at_that_power_factor_per_cm3": {"300 K": 1e+20, "600 K": 3e+20, "900 K": 1e+21}, "seebeck_coefficient_at_that_power_factor_microvolt_per_K": {"300 K": 119, "600 K": 124, "900 K": 103}, "gap_of_these_bands_eV": 1.13}, "ground_state": {"method": "r²SCAN+rVV10", "program": "dft", "energy_above_hull_meV_per_atom": 15, "magnetic_order": "none"}, "notes_on_the_results": {"notes": ["The bands are r²SCAN's, corrected by a fit to HSE06's own levels at 42 k-points. Near the edges the fit misses a point that is left out of it by about 2 meV, on average.", "The bands have a gap of 1.13 eV, against a gap of 0.81 eV in r²SCAN with spin–orbit coupling.", "Within 0.3 eV of their top, the valence bands have maxima at Γ (one valley) and at Γ (one valley, 0.05 eV lower).", "The undoped values hang on the gap, and the coefficient above all on the assumption that electrons and holes have the same relaxation time. At 600 and 900 K they hold only for a perfect crystal, since a real one's defects can outnumber so few carriers. At 600 K the coefficient can be tens of μV/K off, since the sums count no state over 18 kT from the Fermi level. At 300 K the gap is too wide for the sums to give them.", "The highest power factor is sought among the dopings of 10¹⁷ to 10²¹ per cm³ that give the coefficient the carriers' own sign, and leave the Fermi level within 0.5 eV of the gap. At 900 K it is still rising at one of those limits."]}, "run_times": {"this_property": ["r²SCAN single point, 2 runs (4 atoms): 7 s (64 k-points) and 11 s (256 k-points) on 4 vCPUs (AMD EPYC).", "r²SCAN single point with band energies, 2 runs (4 atoms, 64 k-points): 6 s (bands at 3 k-points) and 11 s (bands at 66 k-points) on 4 vCPUs (AMD EPYC).", "r²SCAN+SOC single point with band energies, 5 runs (4 atoms, 64 k-points): from 10 s (bands at 4 k-points) to 17 s (bands at 38 k-points) on 4 vCPUs (AMD EPYC), summing to 68 s.", "r²SCAN+SOC single point with band energies (4 atoms, 64 k-points, bands at 72 k-points): 13 s on 16 vCPUs (AMD EPYC).", "Gaussian-process model of a hybrid's correction to the bands, 3 runs: 1 to 2 s each on 4 vCPUs (AMD EPYC), summing to 4 s.", "HSE06+SOC single point with band energies, 2 runs (4 atoms, 75 k-points, light settings): 54 s (bands at 12 k-points) and 62 s (bands at 18 k-points) on 16 vCPUs (AMD EPYC).", "BoltzTraP2, band interpolation and Boltzmann transport (4 atoms, 8 bands, 132 irreducible k-points): 8 s on 4 vCPUs (AMD EPYC).", "BoltzTraP2, band interpolation and search for valleys (4 atoms, 8 bands, 132 irreducible k-points): 9 s on 4 vCPUs (AMD EPYC).", "Together these used 43 vCPU-minutes."]}}